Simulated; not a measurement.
{"fragment": "CH3CCC(CH3)O", "formula": "C5H6O", "face": "Mo(110)", "about": "Part of a network of reactions for the thermal atomic layer deposition of Mo on itself. The slab was cut from the crystal at rev-vdW-DF2's lattice (a = 3.149 Å), and is 6.7 Å thick, with its lowest 50% of atoms held. In rev-vdW-DF2's tests of this slab with Cl, CO and an adatom, a finer k-mesh than the energies' moved an energy of adsorption by up to 0.03 eV (1.5%), a wider cell (where the site was the same) by 0.02 eV (0.8%), and more held layers by 0.02 eV (0.9%), where the percentages are of those energies' mean size. ", "method": "Plane-wave PAW DFT. rev-vdW-DF2 made the structures and vibrations, from starts that learned potentials proposed, and r²SCAN+rVV10, optB88-vdW and RPBE are single points on those structures. optB88-vdW is close kin to rev-vdW-DF2, so their agreement shows little, and RPBE has no dispersion, so it binds large fragments too weakly. A star marks what is adsorbed. Each fragment is alone in its cell on a clean face, where a film that grows is crowded and rough. Energies are electronic, with no zero-point energy unless they say so. The slab is Mo64, with its lowest 32 atoms held, in a cell of 1.12 nm² by 25 Å, with a dipole correction. Its k-mesh is 2×2 shifted for structures and 3×3 for energies, which are extrapolated from a Gaussian smearing of 0.2 eV. Each energy had a search for lower electronic states. rev-vdW-DF2's also tested for a magnet, and the other methods have spin only where it found one. Free molecules and solids were relaxed in rev-vdW-DF2 too, in cells and meshes of their own, and each method has one cutoff for them and the slab. Atoms count as bonded within 1.22 times the sum of their covalent radii plus 0.1 Å, and hollows of different stacking aren't told apart. Wavenumbers are with the slab held still, so by the reduced mass the stretch of a bond to one of its atoms is too low, by up to about half where that atom is much the lighter.", "search": "The learned potential PET-MAD relaxed 112 starts, which were made by docking it at random sites. It then tried 96 changes to the lowest. Another learned potential relaxed 144 more starts. DFT relaxed 5 of the proposed structures.", "known_errors": ["Against 9 binding energies of H, O and small molecules on Ru, Rh and Ir, derived from measurements, the mean absolute error was 0.33 eV (29% of the mean size) in rev-vdW-DF2, 0.49 (43%) in r²SCAN+rVV10, 0.33 (29%) in optB88-vdW and 0.29 (25%) in RPBE. In rev-vdW-DF2, all of them were too strong. RPBE's error is mostly that of NH₃ and two alkanes, which it binds too weakly or not at all. In rev-vdW-DF2, 7 differences between them of over 0.2 eV (0.61 on average) were 25% off, and 100% had the right sign. So rev-vdW-DF2 missed our pass mark (0.2 eV and 25%, with differences under 50% off and 85% right in sign). Trends between faces are barely tested. No measured case had a halogen, a precursor or a large ligand, or was on Mo or a compound.", "A random 75 early fragments were searched again, about three times as hard and from another seed. In rev-vdW-DF2 that found a state over 0.1 eV lower (3% of a mean formation energy) in 6 of them, by at most 0.8 eV. The larger ones among them had had about 50 to 65 starts on PET-MAD, where later ones have 112."], "adsorption_energy_eV": {"reaction": "CH3CCC(CH3)O(g) → CH3CCC(CH3)O*", "rev-vdW-DF2": -4.94, "r²SCAN+rVV10": -5.38, "optB88-vdW": -4.81, "RPBE": -3.3, "range": "2.08 eV, 45% of their mean size (0.57 eV without RPBE)", "signs": "agree"}, "formation_energy_eV": {"reaction": "5 CH4(g) + H2O(g) → CH3CCC(CH3)O* + 8 H2(g)", "rev-vdW-DF2": 2.52, "r²SCAN+rVV10": 2.92, "optB88-vdW": 2.53, "RPBE": 4.58, "range": "2.06 eV, 66% of their mean size (0.40 eV without RPBE)", "signs": "agree"}, "desorption": {"about": "Whole, by detailed balance with an ideal gas, assuming that every collision sticks with no barrier, on 15 sites a nm². It may react sooner. The adsorbate's atoms vibrate harmonically on a rigid slab, with imaginary modes and those under 50 cm⁻¹ raised to that, which understates the entropy of what is loosely bound.", "°C": [200, 300, 400], "rev-vdW-DF2_zero_point_change_on_adsorbing_eV": -0.0, "free_energy_of_adsorption_at_10_Pa_eV": {"rev-vdW-DF2": [-3.4, -3.08, -2.76], "r²SCAN+rVV10": [-3.84, -3.52, -3.19], "optB88-vdW": [-3.27, -2.94, -2.62], "RPBE": [-1.76, -1.44, -1.11]}, "log10_rate_constant_per_s": {"rev-vdW-DF2": [-32.3, -23.1, -16.8], "r²SCAN+rVV10": [-37.0, -27.0, -20.0], "optB88-vdW": [-30.8, -21.9, -15.7], "RPBE": [-14.8, -8.7, -4.5], "range": [22.2, 18.3, 15.5], "range_without_RPBE": [6.2, 5.1, 4.3]}}, "in_rev-vdW-DF2": {"bonded": "C to 3 Mo (×2); C to 1 Mo; O to 3 Mo", "bonds_to_the_slab_Å": {"C5–Mo(s)": [2.24, 2.33, 2.34], "C6–Mo(s)": [2.13, 2.19, 2.55], "C7–Mo(s)": [2.19], "O12–Mo(s)": [2.17, 2.25, 2.31]}, "own_bonds_Å": {"C1–C5": 1.52, "C5–C6": 1.43, "C6–C7": 1.42, "C7–C8": 1.49, "C7–O12": 1.44}, "bader_charge_e": -1.67, "bader_charges_e": {"C1": 0.03, "C5": -0.52, "C6": -0.53, "C7": 0.29, "C8": 0.05, "O12": -1.08}, "work_function_eV": {"clean": 4.84, "with_it": 4.2}, "d_band_centre_of_the_bonded_atoms_when_clean_eV": -0.21, "largest_move_of_a_slab_atom_Å": 0.12, "wavenumbers_cm-1": "115 117 140 153 184 194 221 255 295 318 359 388 475 502 626 730 798 966 978 999 1034 1069 1184 1339 1351 1409 1410 1412 1418 1439 2899 2916 2955 2976 2985 3025", "poses_and_their_eV_above_it_on_the_structures_mesh": [["C to 3 Mo (×2); C to 1 Mo; O to 3 Mo", 0.0], ["C to 3 Mo (×3); O to 3 Mo", 0.09], ["C to 3 Mo (×2); C to 2 Mo; O to 2 Mo", 0.16], ["C to 3 Mo (×2); C to 1 Mo; O to 2 Mo", 0.16], ["C to 3 Mo (×2); C to 1 Mo; O to 2 Mo", 0.23]], "structure_Å": "C1 0.00 0.00 3.00; H2 0.86 -0.69 2.90; H3 -0.76 -0.52 3.60; H4 0.35 0.90 3.54; C5 -0.58 0.38 1.65; C6 -1.49 1.47 1.51; C7 -2.45 2.34 2.11; C8 -3.19 2.22 3.40; H9 -3.35 1.15 3.63; H10 -2.62 2.68 4.22; H11 -4.17 2.71 3.33; O12 -2.46 3.64 1.51; Mo(s) -2.00 -0.57 0.07; Mo(s) 0.70 -0.61 0.10; Mo(s) -0.07 1.96 0.00; Mo(s) -3.02 1.96 0.03; Mo(s) -3.91 4.58 0.07; Mo(s) -1.07 4.51 0.09"}, "run_times": ["a search for a fragment's poses with the learned potential PET-MAD (76 atoms): 913 s on 16 vCPUs (AMD EPYC).", "relaxations with a learned potential, and not DFT (76 atoms): 25 s on one shared H100.", "rev-vdW-DF2 relaxation of a slab, 6 runs (64 to 76 atoms): 29 to 208 s each on 16 vCPUs (AMD EPYC, Intel Xeon).", "rev-vdW-DF2 single point on a slab, with a search for lower electronic states, 4 runs (64 to 76 atoms): 20 to 378 s each on 16 vCPUs (AMD EPYC).", "r²SCAN+rVV10 single point on a slab, with a search for lower electronic states, 2 runs (64 to 76 atoms): 120 to 166 s each on 16 vCPUs (AMD EPYC).", "optB88-vdW single point on a slab, with a search for lower electronic states, 2 runs (64 to 76 atoms): 41 to 61 s each on 16 vCPUs (AMD EPYC).", "RPBE single point on a slab, with a search for lower electronic states, 2 runs (64 to 76 atoms): 45 to 65 s each on 16 vCPUs (AMD EPYC).", "rev-vdW-DF2 force constants of an adsorbate by finite differences in the DFT code, 2 runs (76 atoms): 500 to 567 s each on 16 vCPUs (AMD EPYC)."]}